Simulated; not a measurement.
{"formula": "ZnGa2GeN4", "space_group": "I-42m", "property": "Pockels effect", "method": {"name": "r²SCAN perturbation theory for χ⁽²⁾, the Raman tensors, the Born charges and the vibrations at Γ, in a clamped cell at 0 K and at low optical frequency", "program": "The DFT code, with our own scripts for combining those by Veithen, Gonze and Ghosez's formula", "known_error": "In our tests on ten bulk crystals with gaps over 1.5 eV in r²SCAN, a main entry was typically 16% from the measured one and 0.6 to 1.3 times it, but three or four times off against films of AlN and GaN, and other entries were rougher."}, "notes": ["r is in Voigt's notation, with x, y and z along a, b and c. Symmetry gives the entries that aren't listed, and all change sign in the inverted crystal.", "Each largest value is over all polarisations of the light and directions of the field. The field's sense, which isn't given, is the one that makes r positive, and its parts' signs follow that.", "A field E changes the refractive index n by −n³rE/2.", "The remaining notes are on the crystal's structure and ground state.", "The gap in r²SCAN is typically 20 to 30% too narrow, by our tests."], "structure": {"cell": {"a": 4.524, "c": 8.867}, "sites": [["Zn", "2a", 0, 0, 0], ["Ga", "4d", 0, 0.5, 0.25], ["Ge", "2b", 0, 0, 0.5], ["N", "8i", 0.234, 0.234, 0.3748]], "relaxed_in": "r²SCAN", "starting_structure": "a calculated one from the Alexandria database"}, "values": {"largest_r_pm_per_V": 0.13, "largest_n3r_pm_per_V": 1.75, "largest_n3r_over_the_permittivity_along_the_field_pm_per_V": 0.17, "of_the_largest_r": {"light_polarised": "at θ = 55° from z and φ = 45° from x", "field": "at θ = 54° from z and φ = 45° from x", "electrons_part_pm_per_V": 0.77, "ions_part_pm_per_V": -0.64, "clamped_permittivity_along_the_field": 10.0, "vibrations_that_give_most": [{"frequency_cm-1": 581, "part_pm_per_V": -0.24, "kinetic_energy": "88% on N"}, {"frequency_cm-1": 512, "part_pm_per_V": -0.15, "kinetic_energy": "86% on N"}, {"frequency_cm-1": 517, "part_pm_per_V": -0.09, "kinetic_energy": "88% on N"}]}, "r_pm_per_V": {"r63": 0.12, "r41": 0.12}, "electrons_parts_pm_per_V": {"r63": 0.67, "r41": 0.67}, "ions_parts_pm_per_V": {"r63": -0.55, "r41": -0.55}, "refractive_indices_for_light_polarised": {"across c": 2.357, "along c": 2.363}}, "ground_state": {"method": "r²SCAN", "program": "dft", "energy_above_hull_meV_per_atom": 6, "magnetic_order": "none"}, "notes_on_the_results": {"notes": ["The electrons' response keeps r²SCAN's own gap, which is about 2.1 eV on its k-mesh, though a mesh can miss the band edges. The cell is clamped, as above its acoustic resonances, so the part that a piezoelectric strain adds is left out.", "The product n³r is largest for about the same light and field as r.", "The ratio of n³r to the clamped permittivity along the field is largest for about the same light and field as r."]}, "run_times": {"this_property": ["r²SCAN DFPT Raman tensors and χ⁽²⁾ with their ground state (8 atoms, 5×5×5 k-mesh, 640-point k-mesh for the field's response in a reduced basis): 8.0 min on 16 vCPUs (AMD EPYC).", "r²SCAN DFPT Γ-point phonons, permittivity and Born charges with their ground state (8 atoms, 147 k-points, 320-point k-mesh for the field's response in a reduced basis): 1.8 min on 16 vCPUs (AMD EPYC).", "Together these used 2.6 vCPU-hours."]}}